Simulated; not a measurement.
{"material": "Y₃Au₂ on InGaP₂(001)", "family": "metallic compounds on III–V and II–VI semiconductors", "design": {"semiconductor": "InGaP2", "face": "(001)", "contact": "Y3Au2"}, "name": "Y₃Au₂ on InGaP₂(001)", "semiconductor": "InGaP2", "semiconductor_face": "(001)", "contact": "Y3Au2", "contact_structure": "relaxed from COD 2018283", "contact_space_group": "P4/mbm", "spin": "none, so any magnetic order is left out", "terminating_element": null, "segregated_element": null, "method": "Periodic cells of alternating semiconductor and contact, each with two interfaces and its own orientation of the contact, which takes the strain. The learned potential PET-MAD chose each cell's endings and arrangement. Our DFT code then relaxed all but the semiconductor's middle in r²SCAN (PAW, 480 eV). A barrier joins r²SCAN's Fermi level to the bulk's HSE06 band edges through the electrostatic potential in that middle, with spin–orbit coupling in the valence edge. It and the interface energy are means of the cell's two interfaces. The interface energy is against the bulk semiconductor and the strained contact, whose strain energy is the learned potential's, at the chemical potentials given, which are in the middle of any range that is left free, and against the pure element for any added atoms. That with no reservoir has each cell at the potentials that favour it least, of those that the two crystals allow with the difference between the two mixed elements held as given. A relaxation has settled once its forces are under 0.12 eV/Å and the next step promises under 0.03 eV, or once they are under 0.35 eV/Å and two steps have gained under 0.03 eV.", "check_against_measurements": {"summary": "This method failed its comparison with measurements on such contacts. Against 47 published barriers of cleanly laid contacts on III–V crystals, nearly all pure metals and two on an antimony-covered face, it was 0.30 eV off (root mean square), and 0.19 eV too low on average. The difference between two contacts on one crystal was 0.22 eV off, which is worse than the 0.17 eV of predicting none, though the difference between two semiconductors under one metal did beat that. These compounds, the ordered alloys and interface energies are unchecked. So these values are this method's, and aren't known to be a real contact's.", "properties": {}}, "notes": ["every interface is clean and at 0 K; the search lets the outer 3 to 4 Å of each crystal mix, which for a reactive metal can take up most or all of the contact, as that may be only 11 Å thick", "the search is short and can miss the lowest arrangement, and the barriers have no image lowering or band bending", "the k-mesh is shifted to leave out the zone's centre, so states at a band's very edge aren't sampled; a negative barrier means that the Fermi level lies in the band, and its size is rough", "VASP supplied the band edges' small steps from the k-mesh to the true extrema, and the spin–orbit shift", "the two mixed elements' chemical potentials differ as the energies of formation of InP and GaP do, or as nearly as the contact allows", "InGaP₂ is an ordered crystal, which stands for the alloy with equal parts"], "caution": "Some of these results are doubtful; see the notes after them.", "electron_barrier_eV": 0.3, "hole_barrier_eV": 1.44, "hse06_band_gap_eV": 1.73, "interface_energy_J_per_m2": -1.39, "interface_energy_with_no_reservoir_J_per_m2": -0.7, "values_are": "means over the cells", "cells_without_a_result": 0, "barrier_standard_error_eV": 0.15, "barrier_standard_error_is": "from the difference between a cell's two interfaces", "chemical_potentials_against_the_elements_eV": {"In": -0.35, "Ga": -0.64, "P": -0.35, "Y": -0.65, "Au": -0.98}, "cells": [{"contact_face": "(001)", "contact_strains_percent": [-1.5, -1.5], "area_angstrom2": 64.1, "formula": "Au13Ga16In15P38Y24", "electron_barrier_eV": 0.42, "hole_barrier_eV": 1.32, "interface_energy_J_per_m2": -1.43, "rough_electron_barriers_at_the_semiconductors_upper_and_lower_faces_from_the_field_in_its_middle_eV": [0.53, 0.3], "k_mesh": [4, 4, 1], "largest_force_eV_per_angstrom": 0.103, "relaxation_settled": true, "thickest_mixed_layer_angstrom": 3.5, "contact_atoms": 37, "contact_atoms_over_3.6_angstrom_from_the_semiconductors": 17, "structure_from_the_learned_potential": {"lattice_angstrom": [[8.004, 0.0, 0.0], [0.0, 8.004, 0.0], [-0.093, -3.113, 38.877]], "species": ["Y", "Y", "Y", "Y", "P", "P", "P", "Au", "P", "P", "Y", "In", "In", "In", "Y", "P", "P", "P", "P", "Ga", "Ga", "Ga", "Ga", "P", "P", "P", "P", "In", "In", "In", "In", "P", "P", "P", "P", "Ga", "Ga", "Ga", "Ga", "P", "P", "P", "P", "In", "In", "In", "In", "P", "P", "P", "P", "Ga", "Ga", "Ga", "Ga", "P", "P", "P", "P", "In", "In", "In", "In", "P", "P", "P", "P", "Ga", "Ga", "Ga", "Ga", "Y", "P", "P", "P", "P", "Y", "Y", "Y", "Au", "Y", "Y", "Au", "Au", "Au", "P", "Y", "Y", "Y", "Y", "Au", "Au", "Au", "Au", "Y", "Y", "Y", "Y", "Y", "Y", "Au", "Au", "Au", "Au", "Y", "Y"], "cartesian_positions_angstrom": [[7.024, 0.568, -13.528], [5.798, 4.372, -13.471], [2.965, 1.792, -13.355], [1.85, 5.642, -13.298], [4.449, 7.038, -13.214], [0.408, 3.122, -13.157], [5.392, 2.113, -11.824], [7.179, 5.98, -11.553], [1.612, 0.122, -11.402], [3.309, 4.161, -11.341], [4.358, 7.736, -10.61], [7.22, 0.533, -10.25], [2.173, 2.313, -9.856], [1.821, 5.793, -9.849], [5.793, 3.933, -9.678], [8.03, 2.187, -8.425], [7.742, 5.959, -8.435], [4.028, 5.974, -8.404], [4.223, 1.949, -8.35], [0.002, 0.021, -7.087], [0.004, 4.131, -6.97], [4.052, 7.959, -7.002], [3.937, 3.969, -7.001], [6.048, 0.003, -5.726], [5.972, 4.004, -5.719], [2.006, 7.999, -5.763], [1.983, 4.0, -5.703], [6.003, 6.003, -4.164], [6.003, 2.001, -4.164], [2.001, 6.003, -4.164], [2.001, 2.001, -4.164], [8.004, 6.003, -2.616], [0.0, 2.001, -2.616], [4.002, 6.003, -2.616], [4.002, 2.001, -2.616], [0.0, 0.0, -1.308], [0.0, 4.002, -1.308], [4.002, 8.004, -1.308], [4.002, 4.002, -1.308], [6.003, 0.0, 0.0], [6.003, 4.002, 0.0], [2.001, 8.004, 0.0], [2.001, 4.002, 0.0], [6.003, 6.003, 1.549], [6.003, 2.001, 1.549], [2.001, 6.003, 1.549], [2.001, 2.001, 1.549], [8.004, 6.003, 3.098], [0.0, 2.001, 3.098], [4.002, 6.003, 3.098], [4.002, 2.001, 3.098], [0.0, 0.0, 4.406], [0.0, 4.002, 4.406], [4.002, 8.004, 4.406], [4.002, 4.002, 4.406], [5.996, 0.032, 5.693], [6.004, 3.996, 5.764], [2.01, 7.97, 5.744], [2.001, 3.989, 5.675], [1.983, 2.027, 7.223], [6.02, 6.075, 7.236], [2.024, 5.921, 7.262], [5.974, 1.96, 7.316], [0.008, 5.971, 8.821], [4.042, 5.96, 8.844], [0.032, 1.919, 8.867], [3.912, 2.024, 8.915], [7.404, 3.963, 9.976], [3.442, 7.916, 10.015], [0.743, 7.903, 10.01], [4.834, 4.017, 10.03], [2.262, 2.137, 11.736], [0.215, 4.213, 12.198], [4.189, 0.201, 12.293], [4.166, 4.219, 12.357], [0.135, 0.19, 12.352], [6.214, 2.262, 12.64], [2.155, 6.213, 12.681], [6.155, 6.227, 12.77], [1.284, 3.054, 14.32], [4.13, 4.115, 15.162], [0.226, 0.226, 15.164], [3.182, 1.143, 15.256], [1.427, 5.559, 15.503], [6.792, 2.918, 15.517], [5.547, 6.8, 15.396], [5.505, 1.18, 17.274], [3.16, 6.832, 17.277], [6.978, 5.382, 17.279], [1.659, 2.694, 17.287], [3.248, 1.092, 19.352], [5.417, 6.932, 19.391], [1.408, 5.105, 19.169], [7.243, 2.936, 19.159], [0.327, 0.033, 19.221], [4.322, 4.02, 19.221], [5.667, 1.371, 21.204], [2.982, 6.683, 21.203], [7.076, 5.264, 21.192], [1.599, 2.746, 21.19], [3.287, 1.034, 23.171], [5.392, 6.953, 23.092], [1.369, 5.055, 23.229], [7.317, 2.974, 23.241], [0.349, 0.033, 23.086], [4.29, 4.004, 23.066]]}, "structure_relaxed_in_r2scan": {"lattice_angstrom": [[8.004, 0.0, 0.0], [0.0, 8.004, 0.0], [-0.08, -3.086, 38.934]], "species": ["Y", "Y", "Y", "Y", "P", "P", "P", "Au", "P", "P", "Y", "In", "In", "In", "Y", "P", "P", "P", "P", "Ga", "Ga", "Ga", "Ga", "P", "P", "P", "P", "In", "In", "In", "In", "P", "P", "P", "P", "Ga", "Ga", "Ga", "Ga", "P", "P", "P", "P", "In", "In", "In", "In", "P", "P", "P", "P", "Ga", "Ga", "Ga", "Ga", "P", "P", "P", "P", "In", "In", "In", "In", "P", "P", "P", "P", "Ga", "Ga", "Ga", "Ga", "Y", "P", "P", "P", "P", "Y", "Y", "Y", "Au", "Y", "Y", "Au", "Au", "Au", "P", "Y", "Y", "Y", "Y", "Au", "Au", "Au", "Au", "Y", "Y", "Y", "Y", "Y", "Y", "Au", "Au", "Au", "Au", "Y", "Y"], "cartesian_positions_angstrom": [[7.072, 0.517, -13.539], [5.805, 4.372, -13.496], [2.976, 1.792, -13.374], [1.815, 5.629, -13.316], [4.398, 7.039, -13.282], [0.425, 3.071, -13.194], [5.391, 2.105, -11.865], [7.146, 6.011, -11.554], [1.581, 0.107, -11.422], [3.264, 4.192, -11.315], [4.365, 7.704, -10.701], [7.184, 0.577, -10.261], [2.185, 2.288, -9.89], [1.792, 5.838, -9.853], [5.736, 3.947, -9.738], [8.054, 2.171, -8.406], [7.726, 5.944, -8.41], [4.02, 6.001, -8.408], [4.223, 1.947, -8.352], [0.02, 0.009, -7.097], [0.011, 4.112, -6.966], [4.062, 7.962, -7.009], [3.94, 3.973, -7.016], [6.056, 0.006, -5.713], [5.973, 4.003, -5.709], [2.015, 8.0, -5.747], [1.994, 4.0, -5.684], [6.003, 6.003, -4.164], [6.003, 2.001, -4.164], [2.001, 6.003, -4.164], [2.001, 2.001, -4.164], [8.004, 6.003, -2.616], [0.0, 2.001, -2.616], [4.002, 6.003, -2.616], [4.002, 2.001, -2.616], [0.0, 0.0, -1.308], [0.0, 4.002, -1.308], [4.002, 8.004, -1.308], [4.002, 4.002, -1.308], [6.003, 0.0, 0.0], [6.003, 4.002, 0.0], [2.001, 8.004, 0.0], [2.001, 4.002, 0.0], [6.003, 6.003, 1.549], [6.003, 2.001, 1.549], [2.001, 6.003, 1.549], [2.001, 2.001, 1.549], [8.004, 6.003, 3.098], [0.0, 2.001, 3.098], [4.002, 6.003, 3.098], [4.002, 2.001, 3.098], [0.0, 0.0, 4.406], [0.0, 4.002, 4.406], [4.002, 8.004, 4.406], [4.002, 4.002, 4.406], [6.0, 0.024, 5.669], [6.007, 3.998, 5.758], [2.011, 7.993, 5.743], [2.001, 3.993, 5.664], [2.005, 2.052, 7.258], [6.022, 6.084, 7.246], [2.032, 5.927, 7.26], [5.999, 1.942, 7.308], [0.023, 6.004, 8.798], [4.035, 5.987, 8.824], [0.03, 1.945, 8.847], [3.973, 2.044, 8.866], [7.423, 3.997, 9.962], [3.46, 7.977, 9.998], [0.777, 7.937, 9.994], [4.849, 4.039, 10.007], [2.228, 2.104, 11.995], [0.196, 4.177, 12.18], [4.193, 0.144, 12.252], [4.19, 4.166, 12.321], [0.142, 0.12, 12.325], [6.225, 2.192, 12.706], [2.178, 6.166, 12.722], [6.16, 6.18, 12.758], [1.195, 3.122, 14.427], [4.119, 4.138, 15.143], [0.183, 0.208, 15.144], [3.137, 1.199, 15.405], [1.446, 5.618, 15.552], [6.718, 2.893, 15.569], [5.561, 6.779, 15.365], [5.495, 1.142, 17.287], [3.188, 6.844, 17.284], [6.962, 5.382, 17.283], [1.591, 2.749, 17.321], [3.208, 1.133, 19.353], [5.442, 6.888, 19.416], [1.406, 5.123, 19.249], [7.217, 2.93, 19.248], [0.32, 0.014, 19.207], [4.322, 4.016, 19.214], [5.631, 1.31, 21.238], [3.009, 6.732, 21.234], [7.092, 5.256, 21.239], [1.57, 2.733, 21.232], [3.263, 1.064, 23.19], [5.424, 6.917, 23.106], [1.39, 5.072, 23.218], [7.271, 2.945, 23.224], [0.344, 0.013, 23.135], [4.294, 4.009, 23.076]]}}, {"contact_face": "(100)", "contact_strains_percent": [4.6, -1.5], "area_angstrom2": 64.1, "formula": "Au12Ga16In16P39Y23", "electron_barrier_eV": 0.18, "hole_barrier_eV": 1.56, "interface_energy_J_per_m2": -1.35, "rough_electron_barriers_at_the_semiconductors_upper_and_lower_faces_from_the_field_in_its_middle_eV": [-0.11, 0.46], "k_mesh": [4, 4, 1], "largest_force_eV_per_angstrom": 0.107, "relaxation_settled": true, "thickest_mixed_layer_angstrom": 3.1, "contact_atoms": 35, "contact_atoms_over_3.6_angstrom_from_the_semiconductors": 13, "structure_from_the_learned_potential": {"lattice_angstrom": [[8.004, 0.0, 0.0], [0.0, 8.004, 0.0], [-0.224, 3.248, 38.915]], "species": ["Y", "Y", "Au", "Au", "Y", "Y", "P", "Y", "P", "Y", "P", "P", "P", "Y", "In", "In", "In", "In", "P", "P", "P", "P", "Ga", "Ga", "Ga", "Ga", "P", "P", "P", "P", "In", "In", "In", "In", "P", "P", "P", "P", "Ga", "Ga", "Ga", "Ga", "P", "P", "P", "P", "In", "In", "In", "In", "P", "P", "P", "P", "Ga", "Ga", "Ga", "Ga", "P", "P", "P", "P", "In", "In", "In", "In", "P", "P", "P", "P", "Ga", "Ga", "Ga", "Ga", "P", "P", "P", "P", "Y", "Y", "Y", "Y", "Au", "Au", "Y", "Y", "P", "P", "Au", "Au", "Y", "Y", "Y", "Y", "Au", "Au", "Y", "Y", "Au", "Au", "Y", "Y", "Y", "Y", "Au", "Au"], "cartesian_positions_angstrom": [[2.16, 1.081, -15.798], [6.277, 1.126, -15.596], [2.121, 6.285, -14.87], [6.312, 6.282, -14.798], [4.207, 3.961, -14.446], [0.142, 3.843, -13.698], [2.363, 2.004, -13.27], [4.2, 7.583, -12.911], [6.113, 1.843, -12.781], [0.256, 7.645, -12.755], [2.226, 5.442, -12.45], [6.062, 5.379, -12.321], [2.352, 0.943, -11.348], [4.009, 3.391, -11.26], [6.173, 1.224, -10.073], [6.014, 6.387, -9.902], [1.908, 5.39, -9.836], [1.845, 2.516, -9.384], [4.17, 2.097, -8.439], [3.974, 6.001, -8.43], [7.967, 5.974, -8.342], [7.797, 1.953, -8.224], [0.022, -0.046, -6.976], [-0.078, 4.012, -6.973], [4.024, 8.038, -7.11], [4.076, 4.044, -7.034], [5.993, -0.017, -5.729], [5.985, 4.021, -5.663], [2.048, 8.009, -5.746], [2.01, 3.992, -5.763], [6.003, 6.003, -4.164], [6.003, 2.001, -4.164], [2.001, 6.003, -4.164], [2.001, 2.001, -4.164], [8.004, 6.003, -2.616], [0.0, 2.001, -2.616], [4.002, 6.003, -2.616], [4.002, 2.001, -2.616], [0.0, 0.0, -1.308], [0.0, 4.002, -1.308], [4.002, 8.004, -1.308], [4.002, 4.002, -1.308], [6.003, 0.0, 0.0], [6.003, 4.002, 0.0], [2.001, 8.004, 0.0], [2.001, 4.002, 0.0], [6.003, 6.003, 1.549], [6.003, 2.001, 1.549], [2.001, 6.003, 1.549], [2.001, 2.001, 1.549], [8.004, 6.003, 3.098], [0.0, 2.001, 3.098], [4.002, 6.003, 3.098], [4.002, 2.001, 3.098], [0.0, 0.0, 4.406], [0.0, 4.002, 4.406], [4.002, 8.004, 4.406], [4.002, 4.002, 4.406], [6.014, -0.033, 5.742], [6.008, 4.022, 5.727], [1.991, 7.971, 5.743], [1.997, 4.021, 5.728], [1.952, 2.006, 7.202], [6.047, 2.006, 7.2], [1.976, 5.986, 7.304], [6.016, 5.986, 7.304], [4.0, 1.982, 8.684], [8.0, 2.064, 8.85], [3.996, 5.936, 8.875], [7.998, 5.959, 8.933], [3.996, 0.055, 9.993], [7.994, 0.05, 10.072], [3.994, 3.829, 10.154], [7.995, 3.976, 10.294], [5.962, 0.079, 11.558], [2.017, 0.081, 11.56], [1.772, 4.011, 12.043], [6.194, 4.007, 12.03], [3.985, 5.909, 12.067], [7.984, 6.188, 12.571], [3.986, 2.066, 12.513], [7.989, 1.923, 12.656], [5.59, 7.245, 14.208], [2.369, 7.251, 14.202], [1.894, 4.325, 14.934], [6.07, 4.323, 14.933], [3.979, 2.574, 15.168], [-0.019, 2.326, 15.264], [5.898, 1.323, 16.42], [2.061, 1.331, 16.443], [-0.015, 7.209, 16.278], [3.976, 7.03, 16.654], [7.973, 3.085, 17.956], [3.997, 3.234, 17.948], [6.114, 5.457, 18.092], [1.848, 5.451, 18.089], [6.02, 0.33, 19.182], [1.953, 0.327, 19.215], [5.951, 3.346, 20.322], [2.026, 3.326, 20.264], [-0.049, 5.664, 20.537], [4.029, 5.806, 20.631], [-0.059, 1.625, 21.856], [4.02, 1.626, 21.872], [6.161, 7.217, 22.35], [1.842, 7.241, 22.273]]}, "structure_relaxed_in_r2scan": {"lattice_angstrom": [[8.004, 0.0, 0.0], [0.0, 8.004, 0.0], [-0.292, 3.355, 38.922]], "species": ["Y", "Y", "Au", "Au", "Y", "Y", "P", "Y", "P", "Y", "P", "P", "P", "Y", "In", "In", "In", "In", "P", "P", "P", "P", "Ga", "Ga", "Ga", "Ga", "P", "P", "P", "P", "In", "In", "In", "In", "P", "P", "P", "P", "Ga", "Ga", "Ga", "Ga", "P", "P", "P", "P", "In", "In", "In", "In", "P", "P", "P", "P", "Ga", "Ga", "Ga", "Ga", "P", "P", "P", "P", "In", "In", "In", "In", "P", "P", "P", "P", "Ga", "Ga", "Ga", "Ga", "P", "P", "P", "P", "Y", "Y", "Y", "Y", "Au", "Au", "Y", "Y", "P", "P", "Au", "Au", "Y", "Y", "Y", "Y", "Au", "Au", "Y", "Y", "Au", "Au", "Y", "Y", "Y", "Y", "Au", "Au"], "cartesian_positions_angstrom": [[2.19, 1.033, -15.886], [6.345, 1.074, -15.672], [2.293, 6.254, -14.882], [6.302, 6.244, -14.8], [4.299, 3.888, -14.499], [0.199, 3.818, -13.735], [2.47, 1.994, -13.388], [4.237, 7.566, -12.916], [6.176, 1.811, -12.82], [0.308, 7.63, -12.861], [2.204, 5.455, -12.396], [6.082, 5.342, -12.321], [2.342, 0.993, -11.425], [3.992, 3.436, -11.342], [6.134, 1.198, -10.14], [6.022, 6.362, -9.952], [1.907, 5.374, -9.807], [1.86, 2.505, -9.405], [4.175, 2.06, -8.422], [3.995, 5.99, -8.417], [7.956, 5.98, -8.339], [7.779, 1.969, -8.261], [0.021, -0.028, -7.0], [-0.092, 4.004, -6.992], [4.028, 8.021, -7.117], [4.065, 4.021, -7.05], [5.997, -0.015, -5.717], [5.974, 4.016, -5.655], [2.043, 8.009, -5.739], [1.996, 3.994, -5.754], [6.003, 6.003, -4.164], [6.003, 2.001, -4.164], [2.001, 6.003, -4.164], [2.001, 2.001, -4.164], [8.004, 6.003, -2.616], [0.0, 2.001, -2.616], [4.002, 6.003, -2.616], [4.002, 2.001, -2.616], [0.0, 0.0, -1.308], [0.0, 4.002, -1.308], [4.002, 8.004, -1.308], [4.002, 4.002, -1.308], [6.003, 0.0, 0.0], [6.003, 4.002, 0.0], [2.001, 8.004, 0.0], [2.001, 4.002, 0.0], [6.003, 6.003, 1.549], [6.003, 2.001, 1.549], [2.001, 6.003, 1.549], [2.001, 2.001, 1.549], [8.004, 6.003, 3.098], [0.0, 2.001, 3.098], [4.002, 6.003, 3.098], [4.002, 2.001, 3.098], [0.0, 0.0, 4.406], [0.0, 4.002, 4.406], [4.002, 8.004, 4.406], [4.002, 4.002, 4.406], [5.993, -0.054, 5.736], [5.999, 4.048, 5.721], [2.01, 7.95, 5.735], [2.004, 4.047, 5.72], [2.022, 2.005, 7.176], [5.981, 2.005, 7.177], [2.002, 5.984, 7.38], [5.999, 5.985, 7.381], [4.0, 2.056, 8.762], [8.004, 2.008, 8.682], [3.999, 5.946, 8.993], [8.003, 5.932, 8.948], [4.0, 0.106, 10.066], [8.003, 0.087, 10.025], [3.999, 3.87, 10.293], [8.003, 3.812, 10.203], [6.004, 0.108, 11.568], [1.994, 0.108, 11.573], [2.092, 3.927, 12.004], [5.899, 3.927, 12.008], [3.996, 6.066, 12.371], [7.998, 5.954, 12.178], [3.997, 1.933, 12.753], [7.999, 1.985, 12.661], [6.116, 7.315, 14.092], [1.874, 7.306, 14.097], [2.036, 4.433, 14.889], [5.954, 4.432, 14.888], [3.99, 2.57, 15.313], [-0.004, 2.66, 15.221], [6.028, 1.426, 16.358], [1.962, 1.422, 16.385], [-0.009, 7.217, 16.367], [3.997, 7.298, 16.254], [7.976, 3.352, 17.88], [4.015, 3.289, 17.949], [5.927, 5.58, 18.006], [2.05, 5.551, 18.012], [6.003, 0.445, 19.131], [1.991, 0.43, 19.153], [6.059, 3.379, 20.3], [1.939, 3.347, 20.214], [-0.046, 5.803, 20.418], [4.028, 5.786, 20.549], [-0.038, 1.607, 21.93], [4.013, 1.723, 21.849], [6.096, 7.269, 22.24], [1.937, 7.314, 22.123]]}}], "notes_on_the_results": {"notes": ["in cells 1 and 2 the two interfaces together are rich in the semiconductor's anions, as the search could choose among a face's endings and add atoms; a real contact with fewer to draw on could have another barrier", "at electron barriers under 0.15 eV the Fermi level is inside r²SCAN's own conduction band, whose electrons may hold the barrier up", "in all of its cells the two crystals have mixed, so the interface isn't abrupt: the barrier there is that of the mixed layer found, and not of the contact's own crystal and face, and the interface energy includes the heat of that reaction, as far as this thin cell and short search let it go", "the search could add or remove atoms at the chemical potentials given, as if from a reservoir, and the interface energy includes what that gained; had the two crystals been their only source, with pure elements left over or the alloy's proportions shifted, the same cells would give −0.70 J/m², or less if those elements reacted in turn", "along (001) this ordered alloy is a stack of pure planes, and the search tried only three of each face's four endings, so which parent compound's layer meets the contact, and a surplus of up to a plane, may come from that limit or from only a slight preference"]}, "run_times": ["structure search with the learned potential PET-MAD, 2 runs (106 atoms): 526 to 544 s each on 16 vCPUs (AMD EPYC).", "r²SCAN relaxation in our DFT code, 2 runs (106 atoms): 100 to 424 s each on 16 vCPUs (AMD EPYC).", "r²SCAN single point in our DFT code (106 atoms): 991 s on 16 vCPUs (Intel Xeon).", "r²SCAN single point in our DFT code (106 atoms): 119 s on 16 vCPUs (AMD EPYC)."]}